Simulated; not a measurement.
{"formula": "Ni3Rh2B2", "space_group": "C2/m", "property": "electric field gradients and quadrupole couplings", "method": {"name": "r²SCAN", "program": "our DFT code", "known_error": "In our tests on 74 crystals, 83 quadrupole couplings of various elements lay typically 10% from the measured ones, and within 25% four times in five, though small ones can be far off."}, "notes": ["The gradients are for atoms at rest. Vzz is the tensor's principal value of largest size. A coupling is the size of eQVzz/h, for the isotope's tabulated quadrupole moment Q (Stone, IAEA, INDC(NDS)-0833, 2021). A site's number counts its element's sites in the structure's order."], "caution": "Some of these results are doubtful; see the notes after them.", "values": {"sites": {"Ni1": {"Vzz_1e21_V_per_m2": -3.3, "asymmetry": 0.2, "isotope": "61Ni", "quadrupole_coupling_size_MHz": 12.9, "highest_NQR_line_MHz": 6.5}, "Ni2": {"Vzz_1e21_V_per_m2": -2.28, "asymmetry": 0.71, "isotope": "61Ni", "quadrupole_coupling_size_MHz": 8.94, "highest_NQR_line_MHz": 4.83}, "Rh": {"Vzz_1e21_V_per_m2": 0.77, "asymmetry": 0.65}, "B": {"Vzz_1e21_V_per_m2": 0.45, "asymmetry": 0.56, "Vzz_axis": "at 68° to its shortest bond (to Ni)", "isotope": "11B", "quadrupole_coupling_size_MHz": 0.439, "highest_NQR_line_MHz": 0.231}}}, "structure": {"cell": {"a": 8.263, "b": 2.83, "c": 6.524, "beta": 113.13}, "sites": [["Ni", "2a", 0, 0, 0], ["Ni", "4i", 0.1186, 0, 0.4287], ["Rh", "4i", 0.3364, 0, 0.2004], ["B", "4i", 0.344, 0, 0.7628]], "relaxed_in": "r²SCAN", "starting_structure": "a calculated one from the Alexandria database"}, "ground_state": {"method": "r²SCAN", "program": "our DFT code", "energy_above_hull_meV_per_atom": 36, "magnetic_order": "none"}, "notes_on_the_results": {"notes": ["By Löwdin's projections, B's p orbital along the axis of Vzz holds 0.89 electrons, and the two across it 0.91 each on average. These counts move charge from anions to cations, so they compare only between sites with like neighbours, and to about 0.03 electron. In our tests an imbalance of under 0.2 electron followed the gradient poorly.", "The gradient at Ni1 and Ni2 is less sure than the known error says. In our repeats of gradients over 0.3 × 10²¹ V/m² that passed our other checks, our DFT code's and VASP's sizes differed by over a quarter at 17 of 48 sites of Ni and 12 of 44 of Ir, against 4% of all others.", "At Ni1, Ni2 and Rh, a coarser mesh of k-points may change the gradient by up to a quarter, or by 0.04 × 10²¹ V/m² where it is small."]}, "run_times": {"this_property": ["Our DFT code, r²SCAN single point with electric field gradients, 2 runs (7 atoms): 21 s (2,904 k-points) and 48 s (5,880 k-points) on 16 vCPUs (AMD EPYC).", "Our DFT code, r²SCAN single point (7 atoms, 1,200 k-points, spin-polarised): 2.8 min on 16 vCPUs (AMD EPYC).", "Together these used 62 vCPU-minutes."]}}